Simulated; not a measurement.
{"material": "amorphous Ta₈₀Hf₂₀ oxide", "nominal_atomic_percent": {"Hf": 5.88, "O": 70.59, "Ta": 23.53}, "how_its_cells_were_made": "The learned potential PET-MAD-S 1.6 cooled 6 melts of about 102 atoms (starting temperature 4200 to 4500 K) at 92 to 98 K/ps, with its pressure corrected to DFT's, to 45% of their starting temperature, and then to 300 K in a few ps. VASP, in r²SCAN+rVV10 without spin, then relaxed each glass's atoms and volume at 0 K. Springs kept the hot anions from pairing. So fast a quench leaves more disorder than a real glass has, and the composition may really crystallise or unmix.", "cell": "Number 4 of 6. One cell's values scatter about the glass's.", "atoms_in_the_cell": {"Hf": 6, "O": 72, "Ta": 24}, "structure": {"method": "A learned potential's quench, last relaxed in r²SCAN+rVV10 by our DFT code.", "cubic_cell_side_angstrom": 11.25, "positions_angstrom": {"Hf": [[1.83, 4.42, 9.93], [8.34, 11.14, 6.46], [6.09, 2.37, 5.61], [11.1, 2.08, 7.32], [5.73, 4.13, 2.7], [5.11, 8.3, 6.03]], "O": [[6.58, 0.27, 5.35], [3.97, 5.06, 9.51], [3.09, 4.77, 6.57], [0.27, 5.62, 10.53], [6.32, 8.96, 4.43], [8.68, 9.22, 6.78], [9.32, 6.91, 2.05], [4.33, 9.71, 10.94], [3.89, 5.11, 2.78], [11.08, 10.01, 2.88], [0.49, 2.93, 10.75], [3.85, 10.84, 2.72], [0.53, 10.46, 10.42], [1.83, 1.78, 6.44], [2.62, 1.2, 0.87], [7.68, 0.51, 8.22], [3.71, 7.62, 7.3], [7.42, 3.52, 9.92], [5.76, 4.73, 0.72], [1.81, 5.92, 8.45], [9.16, 10.34, 1.08], [5.81, 9.74, 1.91], [6.83, 3.82, 6.85], [4.02, 6.94, 4.83], [2.58, 2.49, 9.61], [5.13, 2.59, 9.74], [0.26, 3.48, 2.07], [0.11, 0.78, 0.95], [7.13, 5.43, 3.35], [0.52, 0.85, 8.74], [1.84, 9.58, 1.26], [7.14, 0.29, 2.78], [4.46, 1.57, 7.0], [11.11, 8.93, 7.99], [4.99, 3.96, 4.74], [2.68, 6.78, 10.96], [9.57, 4.7, 0.61], [6.01, 9.13, 7.66], [5.0, 7.62, 9.69], [9.06, 10.96, 4.36], [2.72, 0.09, 9.63], [10.66, 1.69, 4.07], [4.77, 2.46, 2.02], [8.3, 1.97, 5.59], [10.02, 4.6, 3.82], [5.23, 11.21, 9.13], [2.15, 2.59, 3.59], [11.06, 9.09, 5.38], [9.49, 1.7, 10.74], [0.24, 6.55, 6.45], [2.29, 8.68, 9.26], [11.21, 3.63, 5.9], [2.62, 4.34, 0.61], [3.83, 7.62, 1.93], [1.68, 11.25, 4.47], [1.59, 4.98, 4.56], [9.0, 2.3, 2.12], [7.15, 9.38, 10.66], [7.1, 0.82, 11.09], [9.0, 6.42, 7.52], [6.54, 5.73, 9.07], [6.86, 2.68, 3.72], [0.74, 3.77, 8.21], [2.37, 10.53, 7.14], [0.93, 6.33, 1.93], [4.24, 10.07, 5.3], [10.76, 8.26, 0.26], [10.41, 0.32, 6.43], [6.35, 6.63, 6.31], [9.39, 2.54, 8.23], [9.15, 7.2, 4.98], [4.37, 1.23, 4.44]], "Ta": [[1.18, 5.0, 6.76], [4.03, 1.35, 8.87], [8.87, 6.03, 3.59], [8.47, 1.47, 3.73], [3.7, 9.38, 1.37], [10.73, 6.45, 0.71], [11.13, 10.06, 1.0], [5.69, 9.37, 9.5], [1.22, 10.05, 8.61], [8.16, 1.87, 9.49], [7.31, 5.57, 7.4], [3.53, 5.21, 4.77], [0.38, 3.36, 3.94], [2.73, 6.02, 1.38], [3.34, 1.51, 2.57], [5.66, 4.39, 10.16], [3.29, 7.07, 9.01], [7.33, 10.63, 0.92], [10.2, 2.98, 0.78], [11.05, 10.75, 4.61], [2.97, 0.5, 5.78], [10.03, 7.91, 6.64], [1.31, 1.14, 10.62], [5.62, 10.55, 3.87]]}}, "density": {"method": "The volume that VASP's r²SCAN+rVV10 gave after the learned potential's quench.", "known_error": "It was 4% from the measured density (root mean square) in 45 oxide glasses and dense films.", "g_per_cm3": 7.66}, "thermal_conductivity": {"method": "Calculated by the harmonic theory of Allen and Feldman, in r²SCAN+rVV10 without spin, by our plane-wave PAW DFT code. That relaxed the cell's atoms again at its volume, to 0.003 eV/Å, and found its force constants by perturbation theory, at 500 eV and Γ. They were interpolated to 4×4×4 wavevectors, with the long-ranged forces of the Born charges. A mode's diffusivity sums its couplings to the others by the heat flux, and we gave that sum's delta function a Gaussian's standard deviation of 1.1 meV, which is four spacings of the lower half of the modes. The modes have Bose–Einstein statistics, and the structure is frozen at every temperature. Anharmonicity, the long free paths of sound waves, any electrons' heat and a film's interfaces are left out.", "known_error": "It usually reads low, and it failed its check on films. For about 55 bulk oxide glasses at room temperature, it gave a median 0.8 of the measured value, and 0.65 to 1.1 for eight in ten. About a quarter of those were measured as diffusivities, which we multiplied by our own heat capacities. For 19 oxide and nitride films the median was 0.8 too, but that range was 0.5 to 1.6, and it predicted the changes between one laboratory's films no better than assuming none. In–Zn and In–Ga–Zn oxides read 0.45 to 0.75, and no oxide of Hf or Zr could be checked. Other temperatures are nearly unchecked, and the cold values can be much lower still, as Si₃N₄'s was at 100 K.", "at_300_k_w_per_m_k": 0.661, "along_x_y_and_z_at_300_k_w_per_m_k": [0.663, 0.647, 0.673], "by_temperature_w_per_m_k": {"100 K": 0.359, "150 K": 0.474, "200 K": 0.556, "250 K": 0.616, "300 K": 0.661, "400 K": 0.721, "500 K": 0.756, "600 K": 0.778}}, "dielectric_response": {"method": "Perturbation theory in r²SCAN+rVV10 by our DFT code, on a shifted 2×2×2 mesh, with the ions' part from the harmonic modes at Γ. One soft mode can dominate that part in a cell.", "known_error": "These weren't themselves checked against measurements. In 356 oxide cells both constants were a median 2% above those of a method in VASP, whose static constant erred by about 25% against measured oxides. That one was 1.6 to 1.8 times too high for five of nine films with much La or Zr, and only 0.4 to 0.6 of the four highest measured constants, those of Nb₂O₅, SrTa₂O₆, LaLuO₃ and a bismuth borate.", "electronic_dielectric_constant": 4.2, "static_dielectric_constant": 18.0, "mean_born_charges_e": {"Hf": 5.56, "O": -2.47, "Ta": 6.02}}, "run_times": ["r²SCAN+rVV10 relaxation, perturbation theory with a field and Allen–Feldman sums in our DFT code (102 atoms): 650 s on 16 vCPUs (AMD EPYC)."]}